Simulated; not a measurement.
{"fragment": "Rh(CH2CHCH)", "formula": "RhC3H4", "face": "RhAl(110)", "about": "Part of a network of reactions for the thermal atomic layer deposition of RhAl on itself. The slab was cut from the crystal at rev-vdW-DF2's lattice (a = 2.990 Å), and is 6.4 Å thick, with its lowest 50% of atoms held and Al and Rh outermost. In rev-vdW-DF2 it had the lowest surface energy of 8 endings of 5 low-index faces that aren't polar, each in its smallest cell, at chemical potentials midway between those of the film's equilibria with its two neighbouring solids. In rev-vdW-DF2's tests of this slab with Cl, CO and an adatom, a finer k-mesh than the energies' moved an energy of adsorption by up to 0.04 eV (2.3%), a wider cell (where the site was the same) by 0.009 eV (0.5%), and more held layers by 0.06 eV (3.7%), where the percentages are of those energies' mean size.", "method": "Plane-wave PAW DFT. rev-vdW-DF2 made the structures and vibrations, from starts that learned potentials proposed, and r²SCAN+rVV10, optB88-vdW and RPBE are single points on those structures. optB88-vdW is close kin to rev-vdW-DF2, so their agreement shows little, and RPBE has no dispersion, so it binds large fragments too weakly. A star marks what is adsorbed. Each fragment is alone in its cell on a clean face, where a film that grows is crowded and rough. Energies are electronic, with no zero-point energy unless they say so. The slab is Al32Rh32, with its lowest 32 atoms held, in a cell of 1.01 nm² by 25 Å, with a dipole correction. Its k-mesh is 2×2 shifted for structures and 3×3 for energies, which are extrapolated from a Gaussian smearing of 0.2 eV. Each energy had a search for lower electronic states. rev-vdW-DF2's also tested for a magnet, and the other methods have spin only where it found one. Free molecules and solids were relaxed in rev-vdW-DF2 too, in cells and meshes of their own, and each method has one cutoff for them and the slab. Atoms count as bonded within 1.22 times the sum of their covalent radii plus 0.1 Å, and hollows of different stacking aren't told apart. Wavenumbers are with the slab held still, so by the reduced mass the stretch of a bond to one of its atoms is too low, by up to about half where that atom is much the lighter.", "search": "The learned potential PET-MAD relaxed 112 starts, which were made by docking it at random sites. It then tried 64 changes to the lowest. Another learned potential relaxed 144 more starts. DFT relaxed 5 of the proposed structures.", "known_errors": ["Against 9 binding energies of H, O and small molecules on Ru, Rh and Ir, derived from measurements, the mean absolute error was 0.33 eV (29% of the mean size) in rev-vdW-DF2, 0.49 (43%) in r²SCAN+rVV10, 0.33 (29%) in optB88-vdW and 0.29 (25%) in RPBE. In rev-vdW-DF2, all of them were too strong. RPBE's error is mostly that of NH₃ and two alkanes, which it binds too weakly or not at all. In rev-vdW-DF2, 7 differences between them of over 0.2 eV (0.61 on average) were 25% off, and 100% had the right sign. So rev-vdW-DF2 missed our pass mark (0.2 eV and 25%, with differences under 50% off and 85% right in sign). Trends between faces are barely tested. No measured case had a halogen, a precursor or a large ligand, or was on Mo or a compound.", "In all 26 whole reactions that were checked against tabulated enthalpies (of metal halides, carbonyls and RuO₄), all four methods put the way from the gaseous precursor to the film too far uphill, by a mean 1.6 to 1.9 eV a molecule (47% to 57% of the mean size). Their spread doesn't show this error, and how it's shared among the steps is unknown.", "A random 75 early fragments were searched again, about three times as hard and from another seed. In rev-vdW-DF2 that found a state over 0.1 eV lower (3% of a mean formation energy) in 6 of them, by at most 0.8 eV. The larger ones among them had had about 50 to 65 starts on PET-MAD, where later ones have 112."], "formation_energy_eV": {"reaction": "Rh(solid) + 3 CH4(g) → Rh(CH2CHCH)* + 4 H2(g)", "rev-vdW-DF2": 3.55, "r²SCAN+rVV10": 3.86, "optB88-vdW": 3.56, "RPBE": 4.44, "range": "0.89 eV, 23% of their mean size (0.31 eV without RPBE)", "signs": "agree"}, "in_rev-vdW-DF2": {"bonded": "Rh to 2 Al and 2 Rh; C to 1 Rh (×3)", "bonds_to_the_slab_Å": {"Rh1–Al(s)": [2.37, 2.38], "Rh1–Rh(s)": [2.74, 2.91], "C2–Rh(s)": [2.11], "C4–Rh(s)": [2.32], "C6–Rh(s)": [2.22]}, "own_bonds_Å": {"Rh1–C2": 2.0, "C2–H3": 1.11, "C2–C4": 1.46, "C4–H5": 1.1, "C4–C6": 1.42, "C6–H7": 1.09, "C6–H8": 1.09}, "bader_charge_e": -1.08, "bader_charges_e": {"Rh1": -0.74, "C2": -0.22, "H3": 0.04, "C4": -0.1, "H5": 0.03, "C6": -0.14, "H7": 0.02, "H8": 0.04}, "work_function_eV": {"clean": 5.05, "with_it": 4.43}, "d_band_centre_of_the_bonded_atoms_when_clean_eV": -1.61, "largest_move_of_a_slab_atom_Å": 0.17, "wavenumbers_cm-1": "77 108 125 160 190 291 362 409 460 519 675 754 882 929 937 1013 1169 1191 1347 1436 2908 2956 2997 3093", "poses_and_their_eV_above_it_on_the_structures_mesh": [["Rh to 2 Al and 2 Rh; C to 1 Rh (×3)", 0.0], ["Rh to 2 Al and 2 Rh; C to 1 Rh", 0.1], ["Rh to 2 Al and 2 Rh; C to 1 Al and 1 Rh", 0.14], ["Rh to 2 Al and 2 Rh; C to 1 Rh", 0.15], ["Rh to 2 Al and 2 Rh; C to 1 Al and 1 Rh", 0.25]], "structure_Å": "Rh1 0.00 0.00 1.71; C2 1.91 -0.54 1.94; H3 1.96 -1.43 2.60; C4 3.06 0.34 2.07; H5 3.98 -0.13 2.45; C6 3.02 1.76 2.11; H7 2.05 2.24 2.28; H8 3.87 2.28 2.55; Al(s) 0.77 1.37 -0.08; Al(s) -0.99 -1.25 -0.05; Rh(s) 1.73 -1.15 -0.07; Rh(s) -1.81 1.31 -0.16; Rh(s) 3.44 1.27 -0.02"}, "run_times": ["a search for a fragment's poses with the learned potential PET-MAD (72 atoms): 281 s on 16 vCPUs (AMD EPYC).", "relaxations with a learned potential, and not DFT (72 atoms): 14 s on one shared H100.", "rev-vdW-DF2 relaxation of a slab, 6 runs (64 to 72 atoms): 21 to 1,042 s each on 16 vCPUs (AMD EPYC, Intel Xeon).", "rev-vdW-DF2 single point on a slab, with a search for lower electronic states, 3 runs (64 to 72 atoms): 12 to 170 s each on 16 vCPUs (AMD EPYC).", "r²SCAN+rVV10 single point on a slab, with a search for lower electronic states, 2 runs (64 to 72 atoms): 72 to 107 s each on 16 vCPUs (AMD EPYC).", "optB88-vdW single point on a slab, with a search for lower electronic states, 2 runs (64 to 72 atoms): 21 to 35 s each on 16 vCPUs (AMD EPYC).", "RPBE single point on a slab, with a search for lower electronic states, 2 runs (64 to 72 atoms): 18 to 23 s each on 16 vCPUs (AMD EPYC).", "rev-vdW-DF2 force constants of an adsorbate by finite differences in the DFT code, 2 runs (72 atoms): 216 to 252 s each on 16 vCPUs (AMD EPYC)."]}